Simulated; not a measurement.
{"formula": "BiMnSe2I", "space_group": "C2/m", "property": "lattice thermal conductivity", "of": {"temperature_K": 300}, "method": {"name": "the phonons' Boltzmann equation with three-phonon, four-phonon and isotope scattering but none by spins, and wave-like tunnelling between branches, on forces from r²SCAN+rVV10", "program": "The DFT code, phono3py 4.13 and FourPhonon 1.3, with our own scripts for the force constants", "known_error": "In our test of r²SCAN near 300 K on 44 crystals that are bonded in three dimensions, it lay typically 13% above single crystals' measured values and 50% above polycrystals', and one in ten was off by a factor of 2. None of those was a metal or a magnet, or held hydrogen."}, "notes": ["The crystal is taken as perfectly ordered, and any mixing of its elements on one kind of site, as in a solid solution, would usually lower the conductivity, and greatly if their masses differ widely.", "The conductivity is a mean over directions, for the perfect lattice as it is at 0 K, whether or not that survives to this temperature.", "The force constants were fitted to the forces in 70 randomly displaced supercells, with Born charges found by perturbation theory with PBEsol+U, on the crystal as relaxed in that, with a U of 3.9 eV on Mn.", "The strongest bonds set the cubic forces' share, which says little of a loosely held atom.", "The carriers' medians are weighted by the heat that each mode carries, and that of the free path needn't be the product of the other two. These medians follow whichever modes still carry the heat, so more scattering can raise them.", "The carriers' speed along a direction is only its part that way, and the figures that name no direction are of the mean.", "Branches are counted from the lowest at each wavevector.", "The phonons' mesh has 1,050 wavevectors, and a listed mode's share of the heat is that of all its equivalent wavevectors together. The modes nearest Γ also stand for the longer waves that the mesh misses, so their shares, and those of the lowest frequencies, depend on the mesh.", "Tunnelling between branches is in the conductivity, and is left out of the shares of the heat and of the medians.", "An element's sites are numbered in the order in which the structure lists them.", "The heat capacity and the diffusivity too are the vibrations' alone.", "Wavevectors q are in the reciprocal axes of the conventional cell.", "The vibrations are calculated without spin–orbit coupling, which can shift them with such heavy atoms.", "The remaining notes are on the crystal's structure and ground state.", "Without spin–orbit coupling, the gap in r²SCAN+rVV10 of a compound of Pb, Bi or Po can be far wider than the real one, as it is in PbTe and Bi₂Te₃.", "With spin–orbit coupling a gap in r²SCAN+rVV10 is usually too narrow, so it needn't be nearer the real one than the gap without.", "r²SCAN+rVV10 can choose the wrong magnetic order, or give one to a crystal that really has none."], "caution": "The crystal's structure or ground state is in some doubt; see the notes after the results.", "structure": {"cell": {"a": 13.342, "b": 4.101, "c": 10.008, "beta": 91.6}, "sites": [["Bi", "4i", 0.2887, 0, 0.1916], ["Mn", "2a", 0, 0, 0], ["Mn", "2c", 0, 0, 0.5], ["Se", "4i", 0.0702, 0, 0.756], ["Se", "4i", 0.3642, 0, 0.9423], ["I", "4i", 0.363, 0, 0.5702]], "relaxed_in": "r²SCAN+rVV10", "starting_structure": "a calculated one from the Materials Project"}, "values": {"conductivity_W_per_m_K": 0.99, "conductivity_by_axis_W_per_m_K": {"a": 0.77, "b": 1.4, "c": 0.76}, "principal_conductivities_W_per_m_K": [0.71, 0.83, 1.4], "isotopically_pure_conductivity_W_per_m_K": 0.99, "conductivity_in_100_nm_grains_W_per_m_K": 0.81, "conductivity_by_axis_within_one_100_nm_grain_W_per_m_K": {"a": 0.61, "b": 1.2, "c": 0.61}, "frequency_below_which_heat_is_carried_in_100_nm_grains_cm-1": {"50%": 40, "90%": 120}, "percent_of_heat_by_the_lowest_three_branches_in_100_nm_grains": 51, "lattice_thermal_diffusivity_mm2_per_s": 0.67, "isochoric_heat_capacity_MJ_per_m3_K": 1.47, "heat_carriers": {"median_free_path_nm": 11, "median_speed_km_per_s": 1.4, "median_lifetime_ps": 7.9, "percent_of_heat_capacity_that_carries_half_the_heat": 1.4}, "heat_carriers_along_the_best_direction": {"median_speed_km_per_s": 1.1, "median_lifetime_ps": 6.9, "percent_of_heat_capacity_that_carries_half_the_heat": 1.5}, "heat_carriers_along_the_worst_direction": {"median_speed_km_per_s": 0.99, "median_lifetime_ps": 12, "percent_of_heat_capacity_that_carries_half_the_heat": 0.33}, "frequency_below_which_heat_is_carried_cm-1": {"50%": 31, "90%": 106}, "percent_of_heat_by_frequency_cm-1": {"0 to 20": 29, "20 to 40": 31, "40 to 60": 16, "60 to 80": 8, "80 to 100": 5, "100 to 120": 4, "120 to 140": 3, "over 140": 5}, "percent_of_heat_by_branch": {"1": 23, "2": 19, "3": 19, "4": 5, "5": 3, "6": 4, "7 to 30": 28}, "modes_that_carry_the_most_heat": [{"branch": 3, "at": "q = (0, 1/15, 0)", "equivalent_wavevectors": 2, "frequency_cm-1": 19, "speed_km_per_s": 3.4, "lifetime_ps": 32, "percent_of_heat": 2.6}, {"branch": 2, "at": "q = (1/5, 1/15, 0)", "equivalent_wavevectors": 4, "frequency_cm-1": 13, "speed_km_per_s": 1.8, "lifetime_ps": 74, "percent_of_heat": 2.6}, {"branch": 3, "at": "q = (0, 1/15, 1/7)", "equivalent_wavevectors": 4, "frequency_cm-1": 23, "speed_km_per_s": 3.1, "lifetime_ps": 24, "percent_of_heat": 2.6}, {"branch": 1, "at": "q = (1/5, 0, 0)", "equivalent_wavevectors": 2, "frequency_cm-1": 9, "speed_km_per_s": 2.0, "lifetime_ps": 90, "percent_of_heat": 2.3}, {"branch": 3, "at": "q = (1/5, 0, 0)", "equivalent_wavevectors": 2, "frequency_cm-1": 15, "speed_km_per_s": 3.0, "lifetime_ps": 40, "percent_of_heat": 2.3}, {"branch": 1, "at": "q = (0, 0, 1/7)", "equivalent_wavevectors": 2, "frequency_cm-1": 8, "speed_km_per_s": 1.7, "lifetime_ps": 120, "percent_of_heat": 2.1}, {"branch": 1, "at": "q = (1/5, 1/15, 0)", "equivalent_wavevectors": 4, "frequency_cm-1": 12, "speed_km_per_s": 1.7, "lifetime_ps": 48, "percent_of_heat": 1.6}, {"branch": 2, "at": "q = (0, 0, 1/7)", "equivalent_wavevectors": 2, "frequency_cm-1": 8, "speed_km_per_s": 1.9, "lifetime_ps": 76, "percent_of_heat": 1.5}], "heat_capacity_weighted_anharmonic_linewidth_percent_of_frequency": 4.0, "cubic_forces_at_classical_thermal_displacements_percent_of_harmonic": 19, "four_phonon_percent_of_heat_carrying_phonons_scattering": 11, "tunnelling_percent_of_conductivity": 16}, "ground_state": {"method": "r²SCAN+rVV10", "program": "dft", "energy_above_hull_meV_per_atom": 4, "magnetic_order": "antiferromagnetic"}, "notes_on_the_results": {"notes": ["The direction of the lowest principal value lies 42° from c.", "The forces are those of the antiferromagnetic state that was calculated, at 0 K. Its spins then have less symmetry than the crystal, so the fit averages the force constants over their domains, and misses the harmonic forces by 0.7%. Heat that the spins carry is left out, and so is their scattering of phonons. That scattering would lower the lattice's part, above all where the spins are disordered. In our test at 300 K, MnF₂, MnO and MnTe, and NiO and Fe₂O₃ with a U, came out at 0.7 to 1.4 times their measured conductivities, but Cr₂O₃ at 3.4 times.", "The conductivity would be 12% higher without four-phonon scattering, and unchanged in the relaxation-time approximation.", "Our own correction for the longest sound waves, which phono3py's mesh samples poorly, gives 10% of the conductivity.", "The grains' walls are taken to scatter every phonon. The conductivity in grains includes 0.16 W/(m K) of tunnelling, which was calculated again with the walls' scattering added to the modes' widths. The values by axis within one grain include tunnelling.", "Tunnelling isn't calculated again for the mean values without four-phonon scattering and with one isotope of each element, but is held at 0.16 W/(m K).", "By the fitted force constants, the lowest optical mode at Γ is 35 cm⁻¹, moving the atoms mostly along b, with 90% of its kinetic energy on Bi and 10% on Se; and the lowest mode of the waves that double the cell, at q = (0, 0, 1/2), is 22 cm⁻¹, moving the atoms mostly along b, with 65% of its kinetic energy on Bi and 29% on Se (15% on Se1 and 14% on Se2). Under 40 cm⁻¹ the fit can be off by tens of cm⁻¹, and can hide a weak instability. A mode can be low because its atoms are heavy, so these shares needn't show which atom is held most loosely.", "A separate calculation of its harmonic spectrum, by frozen waves, found no imaginary mode at its own wavevectors.", "The remaining notes are on the crystal's structure and ground state.", "The ground state's band edges weren't searched for again with spin–orbit coupling, so its gap with that may be too wide."]}, "run_times": {"this_property": ["Drawing of randomly displaced supercells: 2 s on 4 vCPUs (Intel Xeon).", "r²SCAN+rVV10 single point, 74 runs (spin-polarised): from 28 s (60 atoms, 4 k-points) to 2.6 min (100 atoms, 2×2×2 k-mesh) on 16 vCPUs, summing to 82 min.", "PBEsol+U single point, 2 runs (20 atoms, spin-polarised): 9 s (24 k-points) and 25 s (72 k-points) on 16 vCPUs (AMD EPYC).", "PBEsol+U relaxation (20 atoms, 24 k-points, spin-polarised, 8 steps): 25 s on 16 vCPUs (AMD EPYC).", "PBEsol+U single point with band energies, 3 runs (20 atoms, 72 k-points, spin-polarised): from 42 s (bands at 45 k-points) to 73 s (bands at 106 k-points) on 16 vCPUs (AMD EPYC), summing to 2.9 min.", "PBEsol+U DFPT permittivity and Born charges with their ground state (20 atoms, 36 k-points, 120-point k-mesh for the density and further k-points of its own for the field's response, spin-polarised): 4.3 min on 32 vCPUs (AMD EPYC).", "phono3py and FourPhonon, phonon Boltzmann transport with three-phonon scattering and randomly sampled four-phonon processes, after a fit of force constants to given forces (10 atoms, 1,050 three-phonon q-points): 8.7 min on 16 vCPUs (AMD EPYC).", "Together these used 28 vCPU-hours."]}}